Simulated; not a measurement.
{"formula": "BaAgGa2Ge", "space_group": "Imm2", "property": "Bader charges", "method": {"name": "r²SCAN, with Bader's analysis of the density", "program": "our DFT code", "known_error": "In our tests on over 100 crystals, our DFT code's and VASP's mean charges of an element differed by 0.01 e in the median, and by about 0.3 e at most, in perchlorates, where our DFT code's match a calculation with all the electrons."}, "notes": ["Sites are numbered by element in the order of the structure's list, and are given only where an element's atoms differ by 0.05 e or more.", "A Bader charge is not an oxidation state: in a salt it's usually smaller, and in an alloy it also counts how the atoms share the space.", "Our own script averages the atoms' charges, and gives any maximum of the density on a bond between two like atoms of a non-metal or metalloid to those atoms.", "Electrons between the atoms, as in an electride, count as an atom's unless the density has a maximum there."], "values": {"mean_charges_e": {"Ba": 1.24, "Ag": -0.38, "Ga": -0.09, "Ge": -0.67}, "charges_of_unlike_sites_e": {"Ga1": -0.16, "Ga2": -0.02}, "mean_basin_volumes_Å3": {"Ba": 26.0, "Ag": 22.4, "Ga": 20.4, "Ge": 24.5}}, "structure": {"cell": {"a": 4.47, "b": 4.624, "c": 11.001}, "sites": [["Ba", "2a", 0, 0, 0], ["Ag", "2b", 0, 0.5, 0.251], ["Ga", "2a", 0, 0, 0.6205], ["Ga", "2b", 0, 0.5, 0.7467], ["Ge", "2a", 0, 0, 0.383]], "relaxed_in": "r²SCAN", "starting_structure": "a calculated one from the Alexandria database"}, "ground_state": {"method": "r²SCAN", "program": "our DFT code", "energy_above_hull_meV_per_atom": 28, "magnetic_order": "none"}, "run_times": {"this_property": ["Our DFT code, r²SCAN single point with Bader charges (5 atoms, 864 k-points): 35 s on 4 vCPUs (AMD EPYC)."]}}